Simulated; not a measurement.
{"formula": "Ca2NbN3", "space_group": "Cmc2_1", "property": "electric field gradients and quadrupole couplings", "method": {"name": "r²SCAN", "program": "dft", "known_error": "In our tests on 74 crystals, 83 quadrupole couplings of various elements lay typically 10% from the measured ones, and within 25% four times in five, though small ones can be far off."}, "notes": ["The gradients are for atoms at rest. Vzz is the tensor's principal value of largest size. A coupling is the size of eQVzz/h, for the isotope's tabulated quadrupole moment Q (Stone, IAEA, INDC(NDS)-0833, 2021). A site's number counts its element's sites in the structure's order.", "The remaining notes are on the crystal's structure and ground state.", "The gap in r²SCAN is typically 20 to 30% too narrow, by our tests."], "caution": "The crystal's structure or ground state is in some doubt; see the notes after the results.", "values": {"sites": {"Ca": {"Vzz_1e21_V_per_m2": -0.151, "asymmetry": 0.62, "isotope": "43Ca", "quadrupole_coupling_size_MHz": 0.149, "highest_NQR_line_MHz": 0.031}, "Nb": {"Vzz_1e21_V_per_m2": 12.0, "asymmetry": 0.14, "Vzz_axis": "towards a neighbouring N", "isotope": "93Nb", "quadrupole_coupling_size_MHz": 92.6, "highest_NQR_line_MHz": 15.4}, "N1": {"Vzz_1e21_V_per_m2": 0.88, "asymmetry": 0.59, "isotope": "14N", "quadrupole_coupling_size_MHz": 0.437, "highest_NQR_line_MHz": 0.392}, "N2": {"Vzz_1e21_V_per_m2": -1.77, "asymmetry": 0.57, "isotope": "14N", "quadrupole_coupling_size_MHz": 0.874, "highest_NQR_line_MHz": 0.781}}}, "structure": {"cell": {"a": 11.351, "b": 6.727, "c": 5.075}, "sites": [["Ca", "8b", 0.1645, 0.1638, 0], ["Nb", "4a", 0, 0.3402, 0.5336], ["N", "4a", 0, 0.3727, 0.9187], ["N", "8b", 0.1426, 0.191, 0.4792]], "relaxed_in": "r²SCAN", "starting_structure": "a guess, made by putting other elements into a known structure and scaling its cell"}, "ground_state": {"method": "r²SCAN", "program": "dft", "energy_above_hull_meV_per_atom": 0, "magnetic_order": "none"}, "notes_on_the_results": {"notes": ["Among the atoms of Nb, Vzz lies along 2 different directions.", "By Löwdin's projections, Nb's d orbitals hold 3.55 electrons, and dxy + dx²−y² − (dxz + dyz)/2 − dz² is +0.13, with z along the axis of Vzz. These counts move charge from anions to cations, so they compare only between sites with like neighbours, and to about 0.03 electron. A positive imbalance makes Vzz more positive, but uneven p orbitals, which aren't counted, often outweigh it.", "The remaining notes are on the crystal's structure and ground state.", "The crystal's relaxation moved far from the starting structure."]}, "run_times": {"this_property": ["r²SCAN single point with electric field gradients (12 atoms, 192 k-points): 18 s on 4 vCPUs (Intel Xeon).", "r²SCAN single point (12 atoms, 192 k-points): 38 s on 4 vCPUs (Intel Xeon).", "Together these used 3.7 vCPU-minutes."]}}